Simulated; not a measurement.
{"formula": "La3RuCu", "space_group": "C2/m", "property": "Mössbauer parameters", "of": {"nucleus": "99Ru"}, "method": {"name": "r²SCAN", "program": "dft", "known_error": "In our tests its isomer shifts missed 11 measured ones by 0.06 mm/s on average, of a range of 1.9."}, "notes": ["The parameters are for atoms at rest. Velocities are for the γ ray of 89.4 keV. The coupling is eQVzz, for the excited level's tabulated quadrupole moment Q of +231 mb (Stone, IAEA, INDC(NDS)-0833, 2021).", "The isomer shift is against Ru metal, from the density at the nucleus by a straight line that is fitted to the measured shifts of 11 sites. Four of those are complex ions, which we calculated in salts of our own choice. We haven't compared this nucleus's calculated couplings with measured ones."], "structure": {"cell": {"a": 10.761, "b": 6.608, "c": 8.533, "beta": 117.81}, "sites": [["La", "4i", 0.0432, 0, 0.2811], ["La", "4i", 0.3034, 0, 0.1336], ["La", "4i", 0.3218, 0, 0.7074], ["Ru", "4g", 0, 0.2577, 0], ["Cu", "4h", 0, 0.319, 0.5]], "relaxed_in": "r²SCAN", "starting_structure": "a calculated one from the Alexandria database"}, "values": {"sites": {"Ru": {"isomer_shift_mm_per_s": 0.1, "quadrupole_coupling_mm_per_s": 0.89, "Vzz_1e21_V_per_m2": 11.5, "asymmetry": 0.41, "Vzz_axis": "at 40° to its shortest bond (to La)"}}}, "ground_state": {"method": "r²SCAN", "program": "dft", "energy_above_hull_meV_per_atom": 70, "magnetic_order": "none"}, "notes_on_the_results": {"notes": ["By Löwdin's projections, Ru's d orbitals hold 7.46 electrons, and dxy + dx²−y² − (dxz + dyz)/2 − dz² is −0.04, with z along the axis of Vzz. These counts move charge from anions to cations, so they compare only between sites with like neighbours, and to about 0.03 electron. A positive imbalance makes Vzz more positive, but uneven p orbitals, which aren't counted, often outweigh it."]}, "run_times": {"this_property": ["r²SCAN single point with electric field gradients, 2 runs (10 atoms): 24 s (700 k-points) and 89 s (1,521 k-points) on 16 vCPUs (Intel Xeon).", "r²SCAN single point (10 atoms, 360 k-points): 21 s on 16 vCPUs (Intel Xeon).", "Together these used 36 vCPU-minutes."]}}